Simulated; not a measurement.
{"formula": "Al2SiO5", "space_group": "Pnma", "property": "point defect", "of": {"defect": "Mg on Al's site", "site": ["Al", "4a", 0, 0, 0]}, "method": {"name": "DD-RSH-CAM supercell at one k-point, with the atoms held where r²SCAN left them after a search in PBEsol, and corrected for its size", "program": "VASP 6.6.1, with our DFT code for the band gap and the permittivities, and pydefect 0.10.1 for the correction", "known_error": "Four deep acceptors' levels were 0.4 to 1.2 eV deeper than measured."}, "notes": ["Only the nearest neighbours are listed, so longer bonds may be left out.", "In our tests on nine oxides of Zn, Cd or main-group metals, DD-RSH-CAM's gap was always wider than the measured one, by 0.7 eV on average. So this gap may be too wide, and levels may lie nearer one edge or both than is given.", "The remaining notes are on the crystal's structure and ground state.", "The gap in r²SCAN is typically 20 to 30% too narrow, by our tests."], "caution": "Some of these results are doubtful; see the notes after them.", "values": {"host_band_gap_eV": 9.55, "stable_charges": [0, -1], "further_charges_may_be_stable": true, "transition_levels": [{"charges": "0/-1", "above_valence_band_eV": 3.01, "below_conduction_band_eV": 6.54}]}, "structure": {"cell": {"a": 7.68, "b": 5.767, "c": 7.499}, "sites": [["Al", "4a", 0, 0, 0], ["Al", "4c", 0.1549, 0.25, 0.3575], ["Si", "4c", 0.3403, 0.25, 0.8464], ["O", "4c", 0.0017, 0.25, 0.5231], ["O", "4c", 0.0665, 0.25, 0.1431], ["O", "4c", 0.4091, 0.25, 0.6399], ["O", "8d", 0.2227, 0.0143, 0.8742]], "relaxed_in": "r²SCAN", "starting_structure": "a measured one from the Crystallography Open Database"}, "ground_state": {"method": "r²SCAN", "program": "our DFT code", "energy_above_hull_meV_per_atom": 0, "magnetic_order": "none"}, "notes_on_the_results": {"notes": ["Charges from +1 to −1 were calculated, in a supercell of 64 atoms whose images lie 9.5 Å apart. There, at one mean-value k-point, away from Γ, VASP relaxed ten defect structures with PBEsol, and then, with r²SCAN, the best at each charge that the defect held. A relaxation stops, often at its first step in the second functional, once it is predicted to gain under 4 meV more in the first or 8 meV in the second, and that gain is counted. One that runs out of steps may have up to 50 meV left. The size correction (after Kumagai and Oba) uses a static permittivity of 6.5 to 7.5 by axis. Of two sites it is on the one that is lowest at a charge of −1, by 0.35 eV in PBEsol. Its other charges were started only there, and on another site its levels may differ.", "VASP then ran DD-RSH-CAM on three of the defect's structures and on the perfect cell, with the atoms held. Those are the states that were stable in r²SCAN or might become so, and the hybrid hasn't tested any other charge. The valence-band top is the perfect cell's highest level, moved by r²SCAN's step from its k-point to the true top, and the gap of 9.5 eV is DD-RSH-CAM's by our DFT code. DD-RSH-CAM's share of exact exchange falls from 100% at short range to 36% at long range, which is the inverse of the crystal's electronic permittivity, and is half way between at 0.3 Å.", "As the Fermi level rises through the gap, the defect's charge goes from 0 to −1. (0/−1) lies 3.01 eV above the valence-band top and 6.54 eV below the conduction-band bottom. No positive state was found to be stable in the gap (but no starting structure put a second hole into the first one's distortion).", "Counting from the valence-band top, the study from r²SCAN's energies, in HSE06's gap of 7.1 eV, has (0/−1) at 2.08 eV. That puts (0/−1) 4.99 eV below HSE06's conduction-band bottom. That study's energy at a charge of 0 isn't plain r²SCAN's, whose self-interaction tends to spread a carrier. The trapped hole's energy is taken from its orbital, as calculated in the same structure without that carrier.", "At a charge of −1, it has 6 O at 2.00 to 2.03 Å, where Al had 6 O at 1.87 to 1.95 Å. At a charge of 0, with one unpaired electron and 89% of the atoms' spin on one O, it has 6 O at 1.96 to 2.13 Å, where Al had 6 O at 1.87 to 1.95 Å.", "At a charge of 0, DD-RSH-CAM leaves a force of 0.8 eV/Å, net of any in the perfect cell, on an atom, so that state might gain up to some tenths of an eV by relaxing. With self-interaction taken out, the study in r²SCAN traps a hole 2.08 eV from the valence-band top, at a charge of 0. Methods can differ by half an eV or more on such a carrier, even on one structure.", "Another form of this crystal is 5 meV per atom lower, so this one may be unstable to a distortion that this supercell can't hold."]}, "run_times": {"this_property": ["Our DFT code, r²SCAN DFPT permittivity and Born charges with their ground state (32 atoms, 36 k-points, further k-points of its own for the field's response): 14 s on 16 vCPUs (AMD EPYC).", "Our DFT code, RPA@r²SCAN dielectric matrix at one q-point with its ground state (32 atoms, 2 k-points, 1,386 empty bands, 150 eV screening cutoff): 40 s on 16 vCPUs (AMD EPYC).", "Our DFT code, DD-RSH-CAM single point (32 atoms, 16 k-points): 56 s on 16 vCPUs (AMD EPYC).", "Our DFT code, DD-RSH-CAM's screened stand-in single point with band energies (32 atoms, 16 k-points, bands at 2 k-points): 1.7 min on 16 vCPUs (AMD EPYC).", "Our DFT code, r²SCAN single point (32 atoms, 36 k-points): 11 s on 4 vCPUs (AMD EPYC).", "Our DFT code, HSE06 single point with band energies (32 atoms, 16 k-points, bands at 2 k-points): 62 s on 16 vCPUs (AMD EPYC).", "Our DFT code, r²SCAN single point with band energies (32 atoms, 54 k-points, bands at 4 k-points): 15 s on 4 vCPUs (AMD EPYC).", "Our DFT code, r²SCAN DFPT Γ-point phonons, permittivity and Born charges with their ground state (32 atoms, 36 k-points, further k-points of its own for the field's response): 47 s on 16 vCPUs (AMD EPYC).", "pydefect, finite-size charge corrections, 17 runs: 1 to 5 s each on 4 vCPUs, summing to 35 s.", "Its runs, timed or not, include those on the perfect crystal, and the semilocal search for the defect's structures."]}}